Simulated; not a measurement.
{"formula": "Ag5F6", "space_group": "C2/m", "property": "Bader charges", "method": {"name": "r²SCAN, with Bader's analysis of the density", "program": "our DFT code", "known_error": "In our tests on over 100 crystals, our DFT code's and VASP's mean charges of an element differed by 0.01 e in the median, and by about 0.3 e at most, in perchlorates, where our DFT code's match a calculation with all the electrons."}, "notes": ["Sites are numbered by element in the order of the structure's list, and are given only where an element's atoms differ by 0.05 e or more.", "A Bader charge is not an oxidation state: in a salt it's usually smaller, and in an alloy it also counts how the atoms share the space.", "Our own script averages the atoms' charges, and gives any maximum of the density on a bond between two like atoms of a non-metal or metalloid to those atoms.", "Electrons between the atoms, as in an electride, count as an atom's unless the density has a maximum there."], "caution": "The crystal's structure or ground state is in some doubt; see the notes after the results.", "structure": {"cell": {"a": 6.484, "b": 9.866, "c": 5.71, "beta": 114.61}, "sites": [["Ag", "2a", 0, 0, 0], ["Ag", "4g", 0, 0.3505, 0], ["Ag", "4h", 0, 0.185, 0.5], ["F", "4i", 0.2138, 0, 0.7185], ["F", "8j", 0.255, 0.3366, 0.7699]], "relaxed_in": "r²SCAN", "starting_structure": "a calculated one from the Open Quantum Materials Database"}, "values": {"mean_charges_e": {"Ag": 0.86, "F": -0.71}, "charges_of_unlike_sites_e": {"Ag1": 0.96, "Ag2": 0.78, "Ag3": 0.88}, "mean_basin_volumes_Å3": {"Ag": 17.3, "F": 13.0}}, "ground_state": {"method": "r²SCAN", "program": "our DFT code", "energy_above_hull_meV_per_atom": 35, "magnetic_order": "none"}, "notes_on_the_results": {"notes": ["The remaining notes are on the crystal's structure and ground state.", "By the formula's charges, there are holes on its Ag or its anions, which r²SCAN may spread too far. So the real crystal may have moments or a gap, as most other salts with such holes do in our calculations."]}, "run_times": {"this_property": ["Our DFT code, r²SCAN single point with Bader charges (11 atoms, 576 k-points): 15 s on 16 vCPUs (AMD EPYC)."]}}